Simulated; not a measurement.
{"formula": "KSrB5O9", "space_group": "P2_1/c", "property": "elastic stiffness", "method": {"name": "r²SCAN, from the stresses under strains of about 1% with the atoms relaxed, at 0 K", "program": "dft", "known_error": "In our tests of r²SCAN on semiconductors and insulators without moments, the bulk modulus was typically 6% from the measured one (167 crystals), and the shear modulus 4%, mostly too high (57)."}, "notes": ["The constants are the independent ones, in Voigt's notation, with x along a and y in the plane of a and b.", "The first three moduli are a polycrystal's, as Hill's means of Reuss's and Voigt's bounds, and they give the sound speeds and the Debye temperature. The hydrostatic bulk modulus is a single crystal's, in the limit of zero pressure. The minimum conductivity is Cahill's estimate of what vibrations alone would carry in the same solid fully disordered, at high temperature, and isn't the crystal's.", "An elastically stable crystal can still have unstable vibrations.", "The remaining notes are on the crystal's structure and ground state.", "The gap in r²SCAN is typically 20 to 30% too narrow, by our tests."], "values": {"bulk_modulus_GPa": 48.3, "shear_modulus_GPa": 25.7, "young_modulus_GPa": 65.5, "poisson_ratio": 0.27, "elastically_stable": true, "elastic_constants_GPa": {"C11": 150, "C12": 29.6, "C13": 31.2, "C22": 56.3, "C23": 30.4, "C33": 79.1, "C44": 14.6, "C55": 38.8, "C66": 23.7, "C15": -5.9, "C25": -3.9, "C35": -4.3, "C46": 1.5}, "density_g_per_cm3": 2.85, "hydrostatic_bulk_modulus_GPa": 44.7, "bulk_modulus_bounds_GPa": [44.7, 52.0], "shear_modulus_bounds_GPa": [23.0, 28.4], "universal_anisotropy_index": 1.3, "bulk_over_shear_modulus": 1.88, "young_moduli_along_x_y_z_GPa": [131, 42.3, 60.9], "linear_compressibilities_along_x_y_z_per_TPa": [2.83, 12.8, 6.74], "longitudinal_sound_speed_km_per_s": 5.38, "transverse_sound_speed_km_per_s": 3.0, "mean_sound_speed_km_per_s": 3.34, "debye_temperature_K": 437, "minimum_lattice_thermal_conductivity_W_per_m_K": 1.2}, "structure": {"cell": {"a": 6.677, "b": 7.956, "c": 14.246, "beta": 93.11}, "sites": [["K", "4e", 0.0004, 0.1538, 0.399], ["Sr", "4e", 0.4221, 0.5155, 0.739], ["B", "4e", 0.0356, 0.2161, 0.6724], ["B", "4e", 0.1177, 0.5057, 0.3067], ["B", "4e", 0.3086, 0.723, 0.3966], ["B", "4e", 0.331, 0.1952, 0.5644], ["B", "4e", 0.4388, 0.713, 0.062], ["O", "4e", 0.055, 0.0998, 0.1962], ["O", "4e", 0.1372, 0.1774, 0.5857], ["O", "4e", 0.1414, 0.1326, 0.7525], ["O", "4e", 0.1725, 0.6671, 0.8412], ["O", "4e", 0.2802, 0.548, 0.3644], ["O", "4e", 0.2915, 0.7355, 0.497], ["O", "4e", 0.373, 0.1709, 0.4718], ["O", "4e", 0.4086, 0.7016, 0.1537], ["O", "4e", 0.4807, 0.2351, 0.6304]], "relaxed_in": "r²SCAN", "starting_structure": "a measured one from the Crystallography Open Database"}, "ground_state": {"method": "r²SCAN", "program": "dft", "energy_above_hull_meV_per_atom": 0, "magnetic_order": "none"}, "run_times": {"this_property": ["r²SCAN relaxation in a fixed cell for the elastic constants, 9 runs (64 atoms, 30 k-points): from 23 s (4 steps) to 2.4 min (6 steps) on 16 vCPUs, summing to 11 min."]}}